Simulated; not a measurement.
{"formula": "Pd5Ag", "space_group": "Pmmn", "property": "orbital make-up of the electronic states", "method": {"name": "r²SCAN, with Löwdin's projections of the states", "program": "our DFT code", "known_error": "In our tests on 61 crystals, our DFT code and VASP agreed within 0.05 eV on a centre and 1 point on a share nine times in ten, but another choice of orbitals often changes a share by 10 to 60% of itself, and typically moves a centre by 0.1 eV, or by 0.3 for an early metal's d and 0.7 for a metal's p."}, "notes": ["Our DFT code projects the states on free atoms' orbitals, made orthogonal by Löwdin's method, and our own script averages over energy, so counts and shares are approximate.", "A shell's centre is the mean energy of the middle 80% of its filled states, over all its element's atoms, and its marks are the means around their 10% and 90% points. Its count includes its share of the bonds, so a formally empty shell has one too.", "Energies are from the Fermi level, and states are counted down to −12 eV. A shell may have gaps between its marks, so its centre is a mean and needn't be a level. Weight in a distant band can pull a mark far out, and the centre too.", "Densities of states are of both spins, and are converged to about 5%, except beside narrow peaks and in dips. Those at the Fermi level are averaged over about 0.1 eV, so beside a steep edge they take in its tail.", "The rest of the states lies in shells that aren't named, such as most elements' outer s, or in no orbital, as between the atoms. Most metals' empty p shells aren't projected on, so their neighbours' counts and shares take in part of that weight."], "caution": "The crystal's structure or ground state is in some doubt; see the notes after the results.", "structure": {"origin_choice": 2, "cell": {"a": 3.932, "b": 8.383, "c": 5.572}, "sites": [["Pd", "2a", 0.25, 0.25, 0.1224], ["Pd", "4e", 0.25, 0.5824, 0.6288], ["Pd", "4e", 0.25, 0.5832, 0.1238], ["Ag", "2a", 0.25, 0.25, 0.6223]], "relaxed_in": "r²SCAN", "starting_structure": "a calculated one from the Alexandria database"}, "values": {"filled_shells": {"Pd 4d": {"electrons_per_atom": 9.3, "centre_eV": -2.33, "lower_mark_eV": -4.5, "upper_mark_eV": -0.5}, "Ag 4d": {"electrons_per_atom": 9.8, "centre_eV": -4.19, "lower_mark_eV": -5.2, "upper_mark_eV": -1.8}}, "states_at_the_fermi_level_per_eV_per_atom": 1.13, "mean_states_per_eV_per_atom_in_ranges_from_the_fermi_level": {"−1.5 to 0 eV": 1.82, "−0.3 to 0 eV": 1.6, "0 to 0.3 eV": 0.84, "0 to 1.5 eV": 0.39}, "shares_at_the_fermi_level_percent": {"Pd 4d": 90, "Ag 4d": 2, "the rest": 7}, "states_at_the_fermi_level_per_eV_per_atom_of_its_element": {"Pd 4d": 1.22, "Ag 4d": 0.16}}, "ground_state": {"method": "r²SCAN", "program": "our DFT code", "energy_above_hull_meV_per_atom": 17, "magnetic_order": "ferromagnetic"}, "repeats": [{"of": "the analysis of the shells", "report": ["Our own script projected VASP's r²SCAN states of our DFT code's structure on free atoms' orbitals, made orthogonal by Löwdin's method, so counts and shares are approximate.", "Filled states per atom, of the shells that this analysis covers, with their centre, and in brackets their mean energies around the 10% and the 90% mark: Pd 4d, 9.3 electrons at −2.33 eV (−4.52 to −0.47); Ag 4d, 9.8 electrons at −4.19 eV (−5.20 to −1.80).", "Energies are from the Fermi level, and states are counted down to −12 eV. A shell may have gaps between its marks, and a little weight in a distant band can pull either one far out."]}, {"of": "the analysis of the Fermi level", "report": ["Our own script projected VASP's r²SCAN states of our DFT code's structure on free atoms' orbitals, made orthogonal by Löwdin's method, so counts and shares are approximate.", "States at the Fermi level, per eV and per atom of each element: Pd 4d 1.184 and Ag 4d 0.158. So the states there are 90% Pd 4d, 2% Ag 4d and 7% in other orbitals.", "All the states, of both spins, per eV and atom: 1.094 at the Fermi level. Below it they average 1.591 over 0.3 eV and 1.815 over 1.5 eV, and above it 0.845 and 0.387.", "Within 1.5 eV of the Fermi level, and averaged over about 0.1 eV, that density is highest (2.21) at −0.40 eV. It is lowest (0.21) at +1.40 eV."]}], "notes_on_the_results": {"notes": ["Within 1.5 eV of the Fermi level the density of states, per eV and atom and averaged over about 0.1 eV, is highest (2.21) at −0.40 eV. Within 1.5 eV of the Fermi level it is lowest (0.21) at +1.40 eV.", "The remaining notes are on the crystal's structure and ground state.", "Another structure of this formula, one from Alexandria in space group P4/mmm, lies 8 meV per atom below the crystal.", "DFT often gives a metal weak moments that the real one lacks, so this one's may not be real."]}, "run_times": {"this_property": ["Our DFT code, r²SCAN single point with density of states (12 atoms, 315 k-points, 1,632-point k-mesh for the density of states, spin-polarised): 2.9 min on 16 vCPUs (Intel Xeon)."]}}